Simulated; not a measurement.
{"formula": "Rb5NpO6", "space_group": "C2/m", "property": "Mössbauer parameters", "of": {"nucleus": "237Np"}, "method": {"name": "r²SCAN", "program": "dft", "known_error": "In our tests its isomer shifts missed 6 measured ones by 6 mm/s on average, of a range of 92."}, "notes": ["The parameters are for atoms at rest. They are calculated with harder PAW data than usual. Velocities are for the γ ray of 59.54 keV. The coupling is eQVzz, for the ground level's tabulated quadrupole moment Q of +3886 mb (Stone, IAEA, INDC(NDS)-0833, 2021).", "The isomer shift is against NpAl₂, from the density at the nucleus by a straight line that is fitted to the measured shifts of 6 sites. So few sites, of which only one is in a metal, make the known error itself unsure. The one of Np(VI) was missed by 16 mm/s when it was left out of the fit. We haven't compared this nucleus's calculated couplings with measured ones.", "Spin–orbit coupling is left out, which can move the gradients at and beside Np. In our tests it moved some heavy elements' by next to nothing, and Bi's in Bi₂Se₃ by over half.", "The remaining notes are on the crystal's structure and ground state.", "Where empty 5f levels set the gap, that in r²SCAN can be far narrower than a hybrid functional's, and we haven't tested it against measurement.", "With spin–orbit coupling a gap in r²SCAN is usually too narrow, so it needn't be nearer the real one than the gap without."], "structure": {"cell": {"a": 6.809, "b": 11.644, "c": 6.607, "beta": 110.34}, "sites": [["Rb", "2a", 0, 0, 0], ["Rb", "4g", 0, 0.3308, 0], ["Rb", "4h", 0, 0.1658, 0.5], ["Np", "2d", 0, 0.5, 0.5], ["O", "4i", 0.3216, 0, 0.6905], ["O", "8j", 0.1862, 0.3769, 0.6924]], "relaxed_in": "r²SCAN", "starting_structure": "a calculated one from the Alexandria database"}, "values": {"sites": {"Np": {"isomer_shift_mm_per_s": -80, "quadrupole_coupling_mm_per_s": -11.68, "Vzz_1e21_V_per_m2": -5.97, "asymmetry": 0.29, "Vzz_axis": "at 65° to its shortest bond (to O)"}}}, "ground_state": {"method": "r²SCAN", "program": "dft", "energy_above_hull_meV_per_atom": 0, "magnetic_order": "none"}, "run_times": {"this_property": ["r²SCAN single point with electric field gradients (12 atoms, 180 k-points, 800 eV cutoff): 26 s on 4 vCPUs (AMD EPYC)."]}}